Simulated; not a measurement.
{"title": "Co-reactant's ligand exchange, on hydroxylated β-Ga₂O₃(010), with 5.8 terminal OH and 5.8 bridging OH per nm²: first Sn(tBu)(NMe₂)₃ binds at O–H and loses NMe₂ as HNMe₂; and in this step H₂O replaces the grafted group's NMe₂ with OH, releasing HNMe₂", "sort": "co-reactant's ligand exchange", "process": "Steps of this sort occur in a co-reactant's half-cycle of atomic layer deposition. These molecules and this surface are one of many combinations that were calculated for comparison, and need not be a working process.", "equation": "O–Sn(tBu)(NMe₂)₂* + H₂O → O–Sn(tBu)(NMe₂)(OH)* + HNMe₂", "notation": "A star marks what is bound to the surface. The atoms before a grafted atom count the surface's hydrogens that its ligands have taken, and it may be bonded to more. tBu is tert-butyl and NMe₂ is dimethylamido.", "surface": "hydroxylated β-Ga₂O₃(010), with 5.8 terminal OH and 5.8 bridging OH per nm², carrying the product of O–H* + Sn(tBu)(NMe₂)₃ → O–Sn(tBu)(NMe₂)₂* + HNMe₂. Its Sn atom is bonded to one O and one OH of the face's own", "molecules": ["Sn(tBu)(NMe₂)₃, (tert-butyl)tris(dimethylamido)tin", "H₂O, water", "HNMe₂, dimethylamine"], "series": [{"series": "on several surfaces: first Sn(tBu)(NMe₂)₃ binds at X–H and loses NMe₂ as HNMe₂; and in this step H₂O replaces the grafted group's NMe₂ with OH, releasing HNMe₂", "what_changes": "the surface", "here": "hydroxylated β-Ga₂O₃(010), with 5.8 terminal OH and 5.8 bridging OH per nm²"}, {"series": "on hydroxylated β-Ga₂O₃(010), with 5.8 terminal OH and 5.8 bridging OH per nm²: first a precursor of Sn binds at O–H and loses NMe₂ as HNMe₂; and in this step H₂O replaces the grafted group's NMe₂ with OH, releasing HNMe₂", "what_changes": "the rest of the precursor", "here": "Sn(tBu)(NMe₂)₃"}], "method": {"slab": "The slab was cut from the bulk crystal, with 6 planes, of which the lowest 2 are held. Water was split on it, at places that were sought with the learned potential PET-MAD and ranked in r²SCAN+rVV10. Its back has the same ending, which is held too. The cell has r²SCAN+rVV10's own lattice constants. For this record DFT relaxed all but the 64 held atoms of the slab's 199 (Ga₄₈SnC₈H₅₂N₂O₈₈), in a periodic cell of 11.59 by 12.21 Å at 104° (1.37 nm²) that is 30 Å high.", "dft": "Plane-wave PAW DFT in our DFT code, with a cutoff of 540 eV (around which the plane waves fade out), the Γ point alone, Gaussian smearing of 0.01 eV and a dipole correction. Each gas is one molecule in a box, at the same cutoff. Structures were converged on r²SCAN+rVV10's own forces, to 0.03 eV/Å unless a doubt says otherwise, by our optimiser, in which a learned potential only chooses the next point. Each energy is then a single point with a search for lower electronic states, magnetic ones included. The values in HSE06-D3(BJ), rev-vdW-DF2, RPBE and ωB97M-V are such single points on r²SCAN+rVV10's structures, and not those methods' own minima or saddles. RPBE has no dispersion term, so can put a state that dispersion binds, as it does a large adsorbed molecule, far too high.", "search": "Paths were searched with the potential PET-MAD (PET-MAD-S 1.6, learned from r²SCAN without spin), with D3(BJ) added. From 8 choices of reacting atoms it relaxed 224 poses with the bonds half made, tried to climb from 32 of them to saddles, and drove the bonds from 20 other starts, and found 33 paths, repeats included. The choices were of these sorts: at the grafted Sn, with the molecule's hydrogen going straight to the NMe₂; at the grafted Sn, with the molecule's proton passed on by an OH bonded to two Ga; at the grafted Sn, with the molecule's proton passed on by an OH bonded to one Ga; at the grafted Sn, with the molecule's proton passed on by an OH bonded to one Ga and one Sn. A second learned potential made 156 further searches for saddles and relaxed 200 poses of the adsorbed gas. 9 of the lowest paths were then tried in DFT. The record gives one that runs downhill from the gas if there is one, and otherwise the lowest, preferring those without side reactions. Each saddle has a negative curvature in DFT, and was followed down on both sides. A lower path, or another reaction altogether, may exist. Any barrier between the gas and the path's start wasn't searched for in DFT.", "zero_point_terms": "They are harmonic, from the vibrations of 19 atoms at and around the reacting bonds, with all the others held. Each is for r²SCAN+rVV10's own states, and needn't suit a method whose value is between others.", "warnings": "The optimiser's points go through the program's interface for dynamics, which can warn of a trajectory's energy whenever the search jumps to an unrelated structure. A real change of electronic state at a given structure shows against its single point, and is then listed as a doubt."}, "known_errors": ["This sort of step missed our check against measurements. Against 4 measured apparent activation energies, of silanes with silica's OH and of water with Al–CH₃, with zero-point terms added, r²SCAN+rVV10 was off by 0.27 eV on average (31% of their mean size), and too low in 2. On the same structures the error was 0.26 eV (30%) in HSE06-D3(BJ), 0.28 eV (33%) in rev-vdW-DF2, 0.48 eV (56%) in RPBE. Of 5 differences over 0.3 eV between those cases, r²SCAN+rVV10 had the right sign in 3, and was off by 0.45 eV (55%) on average. One reference was measured in supercritical CO₂, and one is our slope through two measured rates. No barrier of a metal precursor, or on a nitride, was checked. As a rough test of energies, one molecule's ligand exchanges in r²SCAN+rVV10 released this share of a whole cycle's measured heat, which includes the film's condensation: 72% for Al₂O₃.", "In 97 random steps of this kind, searched with one potential, a second search with twice the tries found a path more than 0.1 eV lower, or one with no barrier, in 16, where barriers averaged 0.9 eV. Three slower ones hadn't ended, and neither search can find a mechanism that wasn't among its routes.", "On our structures, mostly of non-metals, VASP's single points repeated 133 of r²SCAN+rVV10's barriers to 0.008 eV on average (1% of their mean size), and 159 reaction energies to 0.012 eV (1%). A finer k-mesh moved such values by under 0.01 eV on average (under 1%), and by 0.17 eV at most.", "Energies are electronic ones, extrapolated to no smearing, with no zero-point, thermal or entropy terms and no spin–orbit coupling. They hold for this slab and coverage, and the slab's size wasn't varied for this case."], "doubts": ["Some of these results are doubtful; see the notes after them."], "reacting_bonds": {"site_and_mechanism": "at the grafted Sn, with the molecule's proton passed on by an OH bonded to one Ga and one Sn", "bonds_to_form": ["Sn168–O200", "H201–O160", "H164–N183"], "bonds_to_break": ["O200–H201", "O160–H164"], "bonds_free_to_break_or_stay": ["Sn168–N183"]}, "outcome": "One saddle was found on the path.", "values": [{"quantity": "barrier"}, {"quantity": "saddle's energy from the gas"}, {"quantity": "reverse barrier"}, {"quantity": "adsorption energy", "definition": "The energy of the adsorbed complex less that of the reactants apart. It's negative where the gas binds, before it reacts. Only places near the reacting sites were searched.", "eV": {"r²SCAN+rVV10": -0.88, "HSE06-D3(BJ)": -0.73, "rev-vdW-DF2": -0.68, "RPBE": -0.03, "ωB97M-V": -0.77}, "agreement": "The slab's 4 methods with dispersion agree on the sign, and span 0.20 eV, or 23% of r²SCAN+rVV10's value.", "zero_point_term_to_add_eV": {"r²SCAN+rVV10": 0.12}}, {"quantity": "reaction energy", "definition": "The energy of the products apart less that of the reactants apart. It's negative where the step releases energy. The surface after was relaxed from this path's end, and may not be in its lowest form.", "eV": {"r²SCAN+rVV10": 0.21, "HSE06-D3(BJ)": 0.2, "rev-vdW-DF2": 0.11, "RPBE": -0.72, "ωB97M-V": 0.25}, "agreement": "The slab's 4 methods with dispersion agree on the sign, and span 0.14 eV, or 67% of r²SCAN+rVV10's value. RPBE, without dispersion, has the opposite sign to r²SCAN+rVV10.", "zero_point_term_to_add_eV": {"r²SCAN+rVV10": 0.01}}, {"quantity": "reaction energy to the lowest product found", "definition": "The same equation's energy, to the lowest product of a separate search over sites and conformers, which a learned potential proposed and DFT relaxed. No path to that product was calculated. This case's series take this value. Its route or site, before it relaxed: at the grafted Sn, with the molecule's proton passed on by an OH bonded to one Ga.", "eV": {"r²SCAN+rVV10": -0.52, "HSE06-D3(BJ)": -0.53, "rev-vdW-DF2": -0.53, "RPBE": -1.34, "ωB97M-V": -0.46}, "agreement": "The slab's 4 methods with dispersion agree on the sign, and span 0.07 eV, or 13% of r²SCAN+rVV10's value. RPBE, without dispersion, has the same sign as r²SCAN+rVV10."}, {"quantity": "reaction energy before anything leaves", "definition": "The energy of the path's end less that of the reactants apart.", "eV": {"r²SCAN+rVV10": -0.16, "HSE06-D3(BJ)": -0.09, "rev-vdW-DF2": -0.14, "RPBE": -0.25, "ωB97M-V": -0.08}, "agreement": "The slab's 4 methods with dispersion agree on the sign, and span 0.08 eV, or 50% of r²SCAN+rVV10's value. RPBE, without dispersion, has the same sign as r²SCAN+rVV10.", "zero_point_term_to_add_eV": {"r²SCAN+rVV10": 0.13}}, {"quantity": "desorption energy of what leaves", "definition": "The energy of the products apart less that of the path's end. It includes the surface's relaxation afterwards, and no barrier to it was searched for.", "eV": {"r²SCAN+rVV10": 0.37, "HSE06-D3(BJ)": 0.29, "rev-vdW-DF2": 0.26, "RPBE": -0.47, "ωB97M-V": 0.33}, "agreement": "The slab's 4 methods with dispersion agree on the sign, and span 0.11 eV, or 30% of r²SCAN+rVV10's value. RPBE, without dispersion, has the opposite sign to r²SCAN+rVV10.", "zero_point_term_to_add_eV": {"r²SCAN+rVV10": -0.11}}], "states": {"about": "All of these are r²SCAN+rVV10's, unless a key names another method. An atom's number is its place in the cell, and a bonded neighbour is any atom within about 1.3 times the sum of the covalent radii, which at a saddle can be a mere contact. Energies count from the surface before the step, with any arriving gas far away. An imaginary wavenumber is from DFT's curvature along a direction that the optimiser's model gave, so its size is a lower limit. Stiff vibrations are the harmonic ones above 1300 cm⁻¹, of the atoms around the reacting bonds alone. A slab's gap and edges are those of the whole thin slab at its k-points, surface states and underside included, so they aren't the material's own. Where a molecule has no bound empty level, its LUMO is a state of its box. The dipole is the whole cell's, and is positive where its positive end is on top.", "in_order": [{"state": "the surface before the step", "is": "a minimum", "lengths_Å": {"H164–N183": 2.73, "O160–H164": 0.98, "Sn168–N183": 2.13}, "bonded_neighbours_Å": {"O160": "H164 0.98, Ga144 1.83, Sn168 2.28", "H164": "O160 0.98", "Sn168": "O158 2.01, O160 2.28, N183 2.13, N192 2.14, C170 2.20", "N183": "C184 1.47, C182 1.47, Sn168 2.13"}, "bader_charges_e": {"O160": -1.29, "H164": 0.63, "Sn168": 2.08, "N183": -1.18}, "gap_eV": {"r²SCAN+rVV10": 1.87, "HSE06-D3(BJ)": 2.83}, "band_edges_from_the_vacuum_eV": {"r²SCAN+rVV10": {"highest_filled": -5.04, "lowest_empty": -3.18}, "HSE06-D3(BJ)": {"highest_filled": -5.65, "lowest_empty": -2.82}}, "dipole_e_Å": 0.16}, {"state": "the arriving gas", "is": "a molecule of H₂O", "lengths_Å": {"O200–H201": 0.96}, "stiff_vibrations_per_cm": [1642, 3811, 3913], "bonded_neighbours_Å": {"O200": "H201 0.96, H202 0.96", "H201": "O200 0.96"}, "bader_charges_e": {"O200": -1.13, "H201": 0.57}, "homo_lumo_gap_eV": {"r²SCAN+rVV10": 7.22, "HSE06-D3(BJ)": 7.97}}, {"state": "the adsorbed complex", "is": "a minimum off the path, the lowest that was found with the gas whole, which may lie at another site", "energy_eV": -0.88, "lengths_Å": {"O200–H201": 0.98, "O200–Ga128": 2.07, "H202–Ga128": 2.46}, "bonded_neighbours_Å": {"O200": "H202 0.97, H201 0.98, Ga128 2.07", "H201": "O200 0.98", "H202": "O200 0.97"}, "bader_charges_e": {"Ga128": 2.04, "O200": -1.21, "H201": 0.63, "H202": 0.62, "sum over the atoms from the gas": 0.04}, "gap_eV": {"r²SCAN+rVV10": 1.92, "HSE06-D3(BJ)": 2.89}, "dipole_e_Å": 0.19, "other_bonds_since_the_reactants": "Ga128–O200 formed"}, {"state": "the path's start", "is": "a minimum", "energy_eV": 0.0, "lengths_Å": {"Sn168–O200": 2.47, "H201–O160": 1.52, "H164–N183": 2.01, "O200–H201": 1.02, "O160–H164": 0.97, "Sn168–N183": 2.06}, "other_bonds_since_the_reactants": "O160–Sn168 parted"}, {"state": "the saddle", "is": "a saddle", "energy_eV": 0.2, "lengths_Å": {"Sn168–O200": 2.26, "H201–O160": 1.19, "H164–N183": 1.34, "O200–H201": 1.21, "O160–H164": 1.16, "Sn168–N183": 2.15}, "angles_deg": {"H201–O200–Sn168": 97, "N183–Sn168–O200": 79, "O200–H201–O160": 165, "H164–O160–H201": 89, "O160–H164–N183": 159, "Sn168–N183–H164": 96}, "imaginary_wavenumber_per_cm": 964, "bonded_neighbours_Å": {"O160": "H164 1.16, H201 1.19, Ga144 1.79", "H164": "O160 1.16, N183 1.34", "N183": "H164 1.34, C184 1.46, C182 1.47, Sn168 2.15", "O200": "H202 0.96, H201 1.21, Sn168 2.26", "H201": "O160 1.19, O200 1.21"}, "bader_charges_e": {"O160": -1.28, "H164": 0.58, "Sn168": 2.07, "N183": -1.2, "O200": -1.23, "H201": 0.63}, "gap_eV": {"r²SCAN+rVV10": 1.98, "HSE06-D3(BJ)": 2.94}, "dipole_e_Å": 0.32, "other_bonds_since_the_reactants": "O160–Sn168 parted"}, {"state": "the path's end", "is": "a minimum", "energy_eV": -0.16, "lengths_Å": {"Sn168–O200": 2.09, "H201–O160": 0.99, "H164–N183": 1.03, "O200–H201": 1.69, "O160–H164": 1.84, "Sn168–N183": 2.32}, "bonded_neighbours_Å": {"O160": "H201 0.99, Ga144 1.78", "H164": "N183 1.03", "N183": "H164 1.03, C184 1.47, C182 1.47, Sn168 2.32", "O200": "H202 0.96, Sn168 2.09", "H201": "O160 0.99"}, "bader_charges_e": {"O160": -1.28, "H164": 0.47, "Sn168": 2.1, "N183": -1.12, "O200": -1.23, "H201": 0.61}, "gap_eV": {"r²SCAN+rVV10": 2.06, "HSE06-D3(BJ)": 3.01}, "dipole_e_Å": 0.5, "other_bonds_since_the_reactants": "O160–Sn168 parted"}, {"state": "the surface after the step", "is": "a minimum", "lengths_Å": {"Sn168–O200": 2.01, "H201–O160": 0.97, "O200–H201": 2.04}, "stiff_vibrations_per_cm": [3658, 3870], "bonded_neighbours_Å": {"O160": "H201 0.97, Ga144 1.79", "O200": "H202 0.96, Sn168 2.01", "H201": "O160 0.97"}, "bader_charges_e": {"O160": -1.27, "Sn168": 2.09, "O200": -1.24, "H201": 0.63}, "gap_eV": {"r²SCAN+rVV10": 2.49, "HSE06-D3(BJ)": 3.5}, "band_edges_from_the_vacuum_eV": {"r²SCAN+rVV10": {"highest_filled": -5.36, "lowest_empty": -2.87}, "HSE06-D3(BJ)": {"highest_filled": -6.0, "lowest_empty": -2.5}}, "dipole_e_Å": 0.41, "other_bonds_since_the_reactants": "O160–Sn168 parted"}, {"state": "the leaving gas", "is": "a molecule of C₂H₇N", "lengths_Å": {"H164–N183": 1.01}, "bonded_neighbours_Å": {"H164": "N183 1.01", "N183": "H164 1.01, C182 1.45, C184 1.45"}, "bader_charges_e": {"H164": 0.34, "N183": -1.03}, "homo_lumo_gap_eV": {"r²SCAN+rVV10": 5.15, "HSE06-D3(BJ)": 5.61}}]}, "structures": {"about": "Positions in Å of the reacting groups and the atoms that hold them, with the vacuum along +z. The slab is periodic in its plane, so two bonded atoms may be printed a cell apart. The minima and saddles are r²SCAN+rVV10's."}, "notes_on_the_results": {"doubts": ["The prepared surface is metastable. ", "The path's start lies 0.88 eV above the adsorbed complex. No path up to it was converged, so a higher saddle may lie there. Or a much easier way may start from that complex.", "Another proposed path, which might be lower, came to nothing in DFT. Its hardest step came after the ligand was freed.", "In the adsorbed complex, from which the barrier counts, the gas is bonded to Ga128 and not to the reacting site. It binds there by 0.88 eV in r²SCAN+rVV10, so much of that value may be its release, and not the reaction's own barrier."]}, "run_times": ["search for the lowest product with the learned potential PET-MAD and D3(BJ), 2 runs (202 to 209 atoms): 765 to 1,212 s each on 16 vCPUs (AMD EPYC).", "first guesses at the step's saddles with the learned potential PET-MAD and D3(BJ), 2 runs (202 to 209 atoms): 705 to 1,138 s each on 16 vCPUs (AMD EPYC).", "relaxations with a learned potential, and not DFT, 3 runs (192 to 202 atoms): 49 to 70 s each on one shared H100.", "checks of the proposed structures with the learned potential PET-MAD and D3(BJ), 3 runs (202 to 209 atoms): 101 to 749 s each on 8 vCPUs (AMD EPYC, Intel Xeon).", "r²SCAN+rVV10 relaxation in our DFT code, with the learned potential PET-MAD choosing the steps, 15 runs (168 to 202 atoms): 45 to 302 s each on 16 vCPUs (AMD EPYC, Intel Xeon).", "r²SCAN+rVV10 single point in our DFT code, with a search for lower electronic states, 18 runs (168 to 202 atoms): 86 to 363 s each on 16 vCPUs (AMD EPYC, AMD EPYC 9755, Intel Xeon, Intel Xeon Platinum 8375C).", "r²SCAN+rVV10 relaxation of a molecule in our DFT code, with the learned potential PET-MAD choosing the steps (41 atoms): 99 s on 16 vCPUs (Intel Xeon).", "r²SCAN+rVV10 single point of a molecule in our DFT code, with a search for lower electronic states (41 atoms): 117 s on 16 vCPUs (Intel Xeon).", "search for the step's paths with the learned potential PET-MAD and D3(BJ) (202 atoms): 10,347 s on 16 vCPUs (AMD EPYC).", "searches for saddles and their ends with a learned potential, and not DFT, 3 runs (202 atoms): 18 to 623 s each on one shared H100.", "turning groups about their bonds, with no energies: 4 s on 4 vCPUs (AMD EPYC).", "r²SCAN+rVV10 relaxation of a molecule in our DFT code, with the learned potential PET-MAD choosing the steps, 3 runs (3 to 10 atoms): 12 to 44 s each on 8 vCPUs (AMD EPYC, Intel Xeon).", "r²SCAN+rVV10 single point of a molecule in our DFT code, with a search for lower electronic states, 3 runs (3 to 10 atoms): 15 to 33 s each on 8 vCPUs (AMD EPYC, Intel Xeon).", "r²SCAN+rVV10 search for saddles and their ends in our DFT code, with the learned potential PET-MAD choosing the steps (202 atoms): 12,313 s on 16 vCPUs (Intel Xeon).", "rev-vdW-DF2 single point in our DFT code, with a search for lower electronic states, 2 runs (192 to 199 atoms): 92 to 280 s each on 16 vCPUs (AMD EPYC, Intel Xeon).", "RPBE single point in our DFT code, with a search for lower electronic states, 2 runs (192 to 199 atoms): 74 to 182 s each on 16 vCPUs (Intel Xeon).", "HSE06-D3(BJ) single point in our DFT code, with a search for lower electronic states, 2 runs (192 to 199 atoms): 21 to 30 s each on one H100.", "ωB97M-V single point in our DFT code, with a search for lower electronic states, 2 runs (192 to 199 atoms): 47 to 54 s each on one H100.", "rev-vdW-DF2 single point of a molecule in our DFT code, with a search for lower electronic states, 2 runs (3 to 10 atoms): 11 to 15 s each on 8 vCPUs (AMD EPYC).", "RPBE single point of a molecule in our DFT code, with a search for lower electronic states, 2 runs (3 to 10 atoms): 6 to 8 s each on 8 vCPUs (AMD EPYC).", "HSE06-D3(BJ) single point of a molecule in our DFT code, with a search for lower electronic states, 2 runs (3 to 10 atoms): 12 to 19 s each on 8 vCPUs (AMD EPYC).", "ωB97M-V single point of a molecule in our DFT code, with a search for lower electronic states, 2 runs (3 to 10 atoms): 34 to 45 s each on 8 vCPUs (AMD EPYC).", "rev-vdW-DF2 single points on 4 structures in our DFT code, with a search for lower electronic states (202 atoms): 474 s on 16 vCPUs (Intel Xeon).", "RPBE single points on 4 structures in our DFT code, with a search for lower electronic states (202 atoms): 458 s on 16 vCPUs (AMD EPYC).", "HSE06-D3(BJ) single points on 4 structures in our DFT code, with a search for lower electronic states (202 atoms): 102 s on one H100.", "ωB97M-V single points on 4 structures in our DFT code, with a search for lower electronic states (202 atoms): 163 s on one H100.", "r²SCAN+rVV10 force constants by finite differences in our DFT code, 5 runs (192 to 202 atoms): 1,397 to 4,685 s each on 16 vCPUs (AMD EPYC, Intel Xeon).", "r²SCAN+rVV10 force constants by finite differences in our DFT code, 2 runs (3 to 10 atoms): 35 to 179 s each on 8 vCPUs (AMD EPYC)."]}